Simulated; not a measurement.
{"material": "amorphous Al₀.₉Si₀.₁O₁.₅₅ on InSb", "family": "amorphous insulators on silicon, germanium and other cubic channels", "design": {"channel": "InSb", "host": "Al", "guest": "Si", "share": 0.1, "nitrogen": 0}, "what": "one periodic stack of amorphous Al₀.₉Si₀.₁O₁.₅₅ and InSb(001), with two interfaces", "formula": "Al76In48O142Sb40Si8", "method": "A stack is periodic, with two abrupt interfaces on InSb(001), and has no native oxide, interlayer, hydrogen or fixed charge. Both of the channel's faces end in In. The insulator has just enough extra anions to take the electrons of the faces' cut bonds. The insulator was melted and quenched between the faces by the learned potential PET-MAD, with every mass set to 25 u, under restraints that keep the channel whole, its back bonds free of anions, the anions apart and the film unpolarised. Then r²SCAN relaxed it for up to about eight steps at one k-point, with the channel's inner planes held, and lined up the two sides by the potentials at their atoms. The insulator's edges are medians over 6 cells of the glass alone, which PET-MAD quenched and r²SCAN relaxed. They are from PBE0 with 1/ε∞ of exact exchange, in one snapshot of PET-MAD's zero-point and 300 K vibrations. The channel's edges are HSE06's at r²SCAN's lattice, with the valence edge raised as spin–orbit coupling raises r²SCAN's. The code is our DFT code, but for the channel's lattice and spin–orbit shift and the glass's ε∞, which are VASP's.", "check_against_measurements": {"summary": "This method failed its check, against internal photoemission from one group on 12 channels and photoemission from seven groups on silicon. Between channels, a change in the insulator's conduction edge over the channel's valence edge was 0.68 eV off (root mean square), where 0.5 was allowed and predicting no change gives 0.70. A change of insulator was 0.69 eV off for electrons, against 0.64, and 0.87 for holes, against 0.92. Without silica, both were about twice as far off as predicting no change. Against internal photoemission, the conduction edges of insulators other than silica lay 0.5 eV too low on silicon, on average, and 0.5 eV too high on germanium. Barriers for holes were 0.7 eV too high on average, and Al₂O₃'s and HfO₂'s on silicon 0.9 to 2.3 eV too high. Nine of the alloy channels weren't compared, SiGe among them. The channel's gap, which the barrier for electrons subtracts, is unchecked, as are the density, the permittivity and the bonds.", "properties": {}}, "caveats": ["The potential feels no long-range field, and it sets where the ions near the interface end up, and so the interface's dipole. Melting eight pairs again in r²SCAN moved their mean barriers by up to 0.7 eV, and the standard errors leave that out.", "A stack has a gap if r²SCAN gives it over 0.3 eV at its one k-point. The others are averaged in, and the mean is unsound if they are the majority.", "By our own rule, a cell is partly crystallised if its cations' strongest Bragg peak is over half a perfect crystal's. Glassy ones have 0.15 to 0.4 of it, and some lie between.", "The hybrid's gaps of these glasses can miss those of real films by about 2 eV either way. Silica's is 9.9 eV against a measured 8.9 (Afanas'ev and Stesmans, 2000)."], "caution": "Some of these results are doubtful; see the notes after them.", "against_photoemission": "This very pair wasn't compared. In the check's Al₂O₃ on InSb, the insulator's conduction edge over the channel's valence edge is 0.12 eV above one group's measured value, and the barrier for holes is 0.94 eV above what follows from that group's gap of the insulator. This design may miss by another amount.", "this_stack": {"electron_barrier_ev": 3.141, "hole_barrier_ev": 4.344, "r2scan_gap_at_one_k_point_ev": 0.659}, "mean_of_all_stacks": {"electron_barrier_ev": 3.342, "hole_barrier_ev": 4.142, "percent_with_a_gap": 100.0}, "partly_crystallised": false, "strongest_bragg_peak_of_the_cations": 0.138, "mean_atom_of_the_channel_faces": {"bonds_to_insulator_anions": 2.25, "bonds_to_insulator_cations": 0.5, "bonds_along_the_face": 0.125, "share_with_under_four_bonds": 0.062}, "largest_force_left_ev_angstrom": 0.173, "quench_ps": 13.8, "structure_from_learned_potential": {"lattice_angstrom": [[13.113, 0.0, 0.0], [0.0, 13.113, 0.0], [0.0, 0.0, 34.522]], "sites_fractional": [["In", 0.9671, 0.9929, 0.4639], ["In", 0.2714, 0.2351, 0.4748], ["In", 0.0963, 0.5386, 0.4984], ["In", 0.2575, 0.7785, 0.4665], ["In", 0.4687, 0.9832, 0.4699], ["In", 0.7018, 0.275, 0.4847], ["In", 0.4662, 0.5486, 0.4732], ["In", 0.7708, 0.7517, 0.4557], ["Sb", 0.1407, 0.3855, 0.4395], ["Sb", 0.3781, 0.1231, 0.4195], ["Sb", 0.1158, 0.8855, 0.4228], ["Sb", 0.3653, 0.6488, 0.4167], ["Sb", 0.6054, 0.3967, 0.4279], ["Sb", 0.8528, 0.15, 0.4314], ["Sb", 0.6231, 0.884, 0.4249], ["Sb", 0.903, 0.6033, 0.4308], ["In", 0.9986, 0.2549, 0.3848], ["In", 0.2484, 0.0002, 0.3772], ["In", 0.9963, 0.7438, 0.3799], ["In", 0.2456, 0.4969, 0.3803], ["In", 0.5082, 0.2555, 0.3787], ["In", 0.7556, 0.0099, 0.3805], ["In", 0.5107, 0.7611, 0.3763], ["In", 0.756, 0.5013, 0.3821], ["Sb", 0.125, 0.125, 0.3324], ["Sb", 0.375, 0.375, 0.3324], ["Sb", 0.125, 0.625, 0.3324], ["Sb", 0.375, 0.875, 0.3324], ["Sb", 0.625, 0.125, 0.3324], ["Sb", 0.875, 0.375, 0.3324], ["Sb", 0.625, 0.625, 0.3324], ["Sb", 0.875, 0.875, 0.3324], ["In", 0.0, 0.0, 0.2849], ["In", 0.25, 0.25, 0.2849], ["In", 0.0, 0.5, 0.2849], ["In", 0.25, 0.75, 0.2849], ["In", 0.5, 0.0, 0.2849], ["In", 0.75, 0.25, 0.2849], ["In", 0.5, 0.5, 0.2849], ["In", 0.75, 0.75, 0.2849], ["Sb", 0.125, 0.375, 0.2374], ["Sb", 0.375, 0.125, 0.2374], ["Sb", 0.125, 0.875, 0.2374], ["Sb", 0.375, 0.625, 0.2374], ["Sb", 0.625, 0.375, 0.2374], ["Sb", 0.875, 0.125, 0.2374], ["Sb", 0.625, 0.875, 0.2374], ["Sb", 0.875, 0.625, 0.2374], ["In", 0.0, 0.25, 0.1899], ["In", 0.25, 0.0, 0.1899], ["In", 0.0, 0.75, 0.1899], ["In", 0.25, 0.5, 0.1899], ["In", 0.5, 0.25, 0.1899], ["In", 0.75, 0.0, 0.1899], ["In", 0.5, 0.75, 0.1899], ["In", 0.75, 0.5, 0.1899], ["Sb", 0.125, 0.125, 0.1424], ["Sb", 0.375, 0.375, 0.1424], ["Sb", 0.125, 0.625, 0.1424], ["Sb", 0.375, 0.875, 0.1424], ["Sb", 0.625, 0.125, 0.1424], ["Sb", 0.875, 0.375, 0.1424], ["Sb", 0.625, 0.625, 0.1424], ["Sb", 0.875, 0.875, 0.1424], ["In", 0.0121, 0.9852, 0.094], ["In", 0.2618, 0.2385, 0.0943], ["In", 0.0075, 0.4883, 0.0947], ["In", 0.2513, 0.7511, 0.0949], ["In", 0.5031, 0.998, 0.0916], ["In", 0.7519, 0.251, 0.0949], ["In", 0.5037, 0.4966, 0.0986], ["In", 0.7531, 0.7483, 0.0949], ["Sb", 0.1316, 0.3579, 0.049], ["Sb", 0.3728, 0.1139, 0.0421], ["Sb", 0.1554, 0.8866, 0.0421], ["Sb", 0.3717, 0.6094, 0.054], ["Sb", 0.6414, 0.3978, 0.0519], ["Sb", 0.8792, 0.1158, 0.0508], ["Sb", 0.6301, 0.8679, 0.0442], ["Sb", 0.8788, 0.6171, 0.0518], ["In", 0.0381, 0.2018, 0.0054], ["In", 0.199, 0.0774, 0.9768], ["In", 0.0551, 0.7104, 0.0171], ["In", 0.2639, 0.4752, 0.0025], ["In", 0.4959, 0.2756, 0.0162], ["In", 0.7712, 0.993, 0.9965], ["In", 0.4797, 0.7347, 0.0051], ["In", 0.718, 0.5607, 0.9967], ["O", 0.9887, 0.2355, 0.9485], ["O", 0.1465, 0.9635, 0.85], ["O", 0.6348, 0.8729, 0.9295], ["Al", 0.1107, 0.2415, 0.8082], ["O", 0.4, 0.2524, 0.5113], ["Al", 0.6748, 0.203, 0.6546], ["O", 0.2533, 0.9318, 0.9789], ["O", 0.5447, 0.4784, 0.8509], ["O", 0.0183, 0.4905, 0.7561], ["Al", 0.5421, 0.8521, 0.749], ["Al", 0.4634, 0.3626, 0.5297], ["Al", 0.1944, 0.949, 0.8028], ["Al", 0.8951, 0.7198, 0.9399], ["O", 0.045, 0.7121, 0.6487], ["Al", 0.6775, 0.7412, 0.9435], ["O", 0.9697, 0.4675, 0.5385], ["O", 0.314, 0.2863, 0.7249], ["O", 0.3904, 0.4122, 0.7884], ["Al", 0.1503, 0.6305, 0.646], ["Si", 0.2686, 0.02, 0.5823], ["O", 0.8505, 0.8887, 0.4746], ["Si", 0.9988, 0.2342, 0.5892], ["O", 0.6324, 0.5866, 0.7113], ["Al", 0.1429, 0.8633, 0.8869], ["Al", 0.7094, 0.872, 0.8844], ["O", 0.1503, 0.3275, 0.6793], ["O", 0.7857, 0.6784, 0.9639], ["O", 0.3839, 0.3622, 0.9899], ["Al", 0.6493, 0.5146, 0.5256], ["Al", 0.4261, 0.3243, 0.7501], ["O", 0.3067, 0.2046, 0.657], ["Al", 0.6317, 0.7116, 0.5418], ["Al", 0.6244, 0.549, 0.6184], ["Al", 0.3553, 0.7384, 0.7903], ["Al", 0.1362, 0.7303, 0.8153], ["O", 0.1588, 0.5979, 0.9963], ["O", 0.021, 0.3593, 0.6038], ["Al", 0.4171, 0.4161, 0.9444], ["Al", 0.8586, 0.052, 0.8516], ["Al", 0.5514, 0.9802, 0.9363], ["O", 0.0516, 0.1674, 0.622], ["O", 0.9883, 0.5292, 0.8443], ["Al", 0.1507, 0.999, 0.7211], ["Al", 0.4291, 0.9671, 0.7948], ["O", 0.9153, 0.6711, 0.8918], ["Al", 0.5457, 0.108, 0.7722], ["O", 0.5205, 0.7841, 0.5587], ["Al", 0.6646, 0.527, 0.8314], ["Al", 0.9739, 0.0579, 0.7768], ["O", 0.6716, 0.6599, 0.8314], ["O", 0.3315, 0.4066, 0.6639], ["O", 0.5779, 0.8858, 0.6431], ["Al", 0.8461, 0.4453, 0.6261], ["Al", 0.7791, 0.1531, 0.7358], ["Al", 0.2384, 0.777, 0.7075], ["Al", 0.55, 0.3167, 0.6141], ["Al", 0.0346, 0.4957, 0.5858], ["O", 0.4269, 0.0162, 0.6572], ["O", 0.3268, 0.7206, 0.5568], ["O", 0.1251, 0.5575, 0.9061], ["O", 0.7337, 0.5042, 0.6443], ["O", 0.0568, 0.4337, 0.9619], ["O", 0.7664, 0.2249, 0.6899], ["Al", 0.3165, 0.5928, 0.719], ["O", 0.174, 0.3362, 0.9033], ["Al", 0.9893, 0.8373, 0.644], ["Al", 0.7997, 0.8374, 0.5958], ["O", 0.8283, 0.3177, 0.5197], ["O", 0.7586, 0.1884, 0.9088], ["O", 0.3285, 0.123, 0.5727], ["O", 0.2585, 0.8519, 0.9095], ["Al", 0.7908, 0.89, 0.5198], ["Al", 0.6861, 0.7815, 0.811], ["O", 0.0766, 0.0416, 0.6848], ["O", 0.6416, 0.0704, 0.6556], ["Al", 0.2352, 0.2138, 0.8864], ["O", 0.6547, 0.3579, 0.8988], ["Al", 0.0887, 0.047, 0.6354], ["O", 0.9597, 0.8679, 0.6917], ["Al", 0.4712, 0.51, 0.8084], ["O", 0.3063, 0.0116, 0.7887], ["O", 0.4063, 0.6224, 0.8032], ["O", 0.4259, 0.9502, 0.9398], ["O", 0.1847, 0.6735, 0.5019], ["O", 0.3423, 0.9247, 0.5742], ["O", 0.8749, 0.0565, 0.9532], ["O", 0.59, 0.6201, 0.5025], ["Al", 0.5325, 0.3603, 0.8745], ["O", 0.7943, 0.1586, 0.8329], ["Si", 0.852, 0.4331, 0.5349], ["Si", 0.2726, 0.306, 0.68], ["Al", 0.8671, 0.2615, 0.8051], ["O", 0.8791, 0.7706, 0.6268], ["Al", 0.4335, 0.8724, 0.6647], ["Al", 0.8823, 0.4276, 0.8553], ["Al", 0.7131, 0.2523, 0.8629], ["O", 0.2273, 0.0241, 0.6289], ["O", 0.2697, 0.0652, 0.7159], ["O", 0.5307, 0.3755, 0.7271], ["O", 0.3028, 0.4879, 0.9402], ["Al", 0.0554, 0.3866, 0.6543], ["Al", 0.9157, 0.8446, 0.8035], ["O", 0.0955, 0.8039, 0.5557], ["O", 0.5569, 0.0909, 0.9038], ["Al", 0.1155, 0.5762, 0.7519], ["O", 0.3164, 0.7137, 0.7426], ["Al", 0.4387, 0.1641, 0.5505], ["O", 0.1005, 0.5084, 0.6369], ["O", 0.6099, 0.2669, 0.9625], ["O", 0.1696, 0.1259, 0.488], ["O", 0.1572, 0.0188, 0.5623], ["O", 0.6996, 0.9735, 0.5352], ["O", 0.2429, 0.8112, 0.8072], ["O", 0.5976, 0.6689, 0.9733], ["Al", 0.0995, 0.104, 0.5286], ["O", 0.5047, 0.7926, 0.7039], ["O", 0.8811, 0.8494, 0.9498], ["Al", 0.5371, 0.6651, 0.6904], ["Al", 0.2583, 0.4626, 0.802], ["Al", 0.8327, 0.3383, 0.7094], ["O", 0.826, 0.7694, 0.8264], ["O", 0.1826, 0.1136, 0.9174], ["Al", 0.4167, 0.4959, 0.6492], ["O", 0.1017, 0.7426, 0.8651], ["Al", 0.8915, 0.1701, 0.924], ["O", 0.7276, 0.7692, 0.514], ["O", 0.5445, 0.4565, 0.9523], ["O", 0.5104, 0.9856, 0.7523], ["Al", 0.0238, 0.8025, 0.736], ["Al", 0.0358, 0.457, 0.804], ["Al", 0.5156, 0.096, 0.6347], ["Si", 0.6838, 0.9513, 0.6549], ["O", 0.0241, 0.9383, 0.6136], ["Al", 0.1755, 0.7004, 0.5542], ["O", 0.9841, 0.1789, 0.7971], ["O", 0.0032, 0.0075, 0.5225], ["O", 0.3851, 0.5807, 0.6127], ["O", 0.0853, 0.6864, 0.7279], ["O", 0.7789, 0.513, 0.514], ["O", 0.7496, 0.4395, 0.7208], ["Al", 0.2306, 0.4651, 0.8965], ["O", 0.1959, 0.1894, 0.7772], ["O", 0.537, 0.2246, 0.6519], ["O", 0.5969, 0.3926, 0.5232], ["O", 0.5359, 0.4467, 0.6297], ["Al", 0.6448, 0.158, 0.9357], ["O", 0.3987, 0.4696, 0.5159], ["Al", 0.9215, 0.6531, 0.645], ["O", 0.6847, 0.2785, 0.612], ["Si", 0.3285, 0.8741, 0.9474], ["O", 0.8817, 0.8721, 0.5576], ["Al", 0.9169, 0.9538, 0.923], ["O", 0.8167, 0.9563, 0.8849], ["Al", 0.6199, 0.465, 0.7378], ["O", 0.7657, 0.9452, 0.6216], ["O", 0.6536, 0.8, 0.7638], ["O", 0.6396, 0.0525, 0.9672], ["O", 0.7858, 0.5289, 0.8559], ["O", 0.9236, 0.5493, 0.6117], ["Al", 0.3052, 0.0752, 0.6666], ["O", 0.5734, 0.2419, 0.8519], ["O", 0.0391, 0.7993, 0.7927], ["O", 0.8925, 0.8441, 0.7541], ["O", 0.355, 0.1728, 0.8708], ["O", 0.147, 0.8644, 0.7248], ["Al", 0.5648, 0.7781, 0.6098], ["O", 0.433, 0.5757, 0.6928], ["O", 0.4751, 0.2917, 0.5743], ["O", 0.7335, 0.9291, 0.6965], ["O", 0.3731, 0.7699, 0.9653], ["O", 0.1331, 0.1805, 0.8534], ["O", 0.8739, 0.0521, 0.739], ["O", 0.0056, 0.6685, 0.9598], ["O", 0.8618, 0.6229, 0.6874], ["O", 0.5088, 0.0776, 0.5163], ["O", 0.219, 0.694, 0.6096], ["O", 0.0505, 0.2169, 0.5479], ["Al", 0.0928, 0.0672, 0.8813], ["O", 0.428, 0.3457, 0.9027], ["O", 0.5818, 0.663, 0.6415], ["Al", 0.3976, 0.8328, 0.5448], ["Al", 0.6227, 0.0733, 0.5446], ["O", 0.4478, 0.835, 0.7888], ["O", 0.3117, 0.8637, 0.6825], ["O", 0.7418, 0.4324, 0.9637], ["O", 0.9535, 0.1025, 0.8842], ["O", 0.9119, 0.3846, 0.6688], ["O", 0.1481, 0.3783, 0.8069], ["O", 0.2833, 0.4832, 0.8512], ["O", 0.2388, 0.6496, 0.6827], ["Al", 0.0391, 0.3478, 0.9244], ["O", 0.9501, 0.3611, 0.816], ["Si", 0.6419, 0.3837, 0.9452], ["O", 0.0472, 0.9425, 0.9094], ["Al", 0.8549, 0.9248, 0.7167], ["O", 0.3802, 0.8613, 0.4955], ["O", 0.918, 0.9789, 0.8146], ["Al", 0.4807, 0.1404, 0.8627], ["O", 0.6639, 0.1393, 0.7569], ["Al", 0.0359, 0.6222, 0.8763], ["Al", 0.7989, 0.6664, 0.8611], ["Al", 0.3026, 0.1523, 0.7545], ["O", 0.842, 0.2659, 0.7532], ["O", 0.0963, 0.0034, 0.7697], ["Al", 0.7712, 0.2665, 0.5686], ["O", 0.8774, 0.2161, 0.5909], ["O", 0.4222, 0.7752, 0.6248], ["O", 0.806, 0.4067, 0.5795], ["O", 0.5002, 0.0615, 0.8204], ["O", 0.7741, 0.3443, 0.8341], ["Al", 0.7545, 0.5547, 0.6924], ["O", 0.4379, 0.1899, 0.7638], ["O", 0.9322, 0.3609, 0.8947], ["Al", 0.0861, 0.56, 0.956], ["O", 0.7326, 0.7412, 0.8966], ["O", 0.6881, 0.1912, 0.5381], ["O", 0.5388, 0.0979, 0.5855], ["Al", 0.0206, 0.9105, 0.5599], ["O", 0.6374, 0.5808, 0.5702], ["O", 0.2424, 0.5143, 0.7488], ["O", 0.6495, 0.8814, 0.8411], ["O", 0.148, 0.6028, 0.8024], ["O", 0.1195, 0.5729, 0.5595], ["Si", 0.3429, 0.6915, 0.6033], ["O", 0.6887, 0.7667, 0.5881], ["O", 0.6015, 0.5026, 0.7855]]}, "structure_after_r2scan": {"lattice_angstrom": [[13.113, 0.0, 0.0], [0.0, 13.113, 0.0], [0.0, 0.0, 34.522]], "sites_fractional": [["In", 0.9537, 0.9889, 0.4646], ["In", 0.2573, 0.2242, 0.474], ["In", 0.0759, 0.5328, 0.498], ["In", 0.2434, 0.7704, 0.4675], ["In", 0.4603, 0.9722, 0.4703], ["In", 0.6895, 0.2675, 0.4851], ["In", 0.4598, 0.5376, 0.4716], ["In", 0.7608, 0.7452, 0.456], ["Sb", 0.134, 0.3803, 0.4396], ["Sb", 0.3724, 0.1159, 0.4201], ["Sb", 0.107, 0.8848, 0.4241], ["Sb", 0.356, 0.6454, 0.4177], ["Sb", 0.5995, 0.3919, 0.4274], ["Sb", 0.846, 0.1488, 0.4314], ["Sb", 0.6162, 0.8779, 0.4244], ["Sb", 0.8985, 0.6004, 0.4323], ["In", 0.997, 0.2535, 0.3855], ["In", 0.2426, 0.9945, 0.377], ["In", 0.993, 0.7403, 0.3803], ["In", 0.2407, 0.4917, 0.3805], ["In", 0.5017, 0.2495, 0.3787], ["In", 0.7516, 0.0065, 0.3806], ["In", 0.5029, 0.7539, 0.3763], ["In", 0.7527, 0.4981, 0.3823], ["Sb", 0.125, 0.125, 0.3324], ["Sb", 0.375, 0.375, 0.3324], ["Sb", 0.125, 0.625, 0.3324], ["Sb", 0.375, 0.875, 0.3324], ["Sb", 0.625, 0.125, 0.3324], ["Sb", 0.875, 0.375, 0.3324], ["Sb", 0.625, 0.625, 0.3324], ["Sb", 0.875, 0.875, 0.3324], ["In", 0.0, 0.0, 0.2849], ["In", 0.25, 0.25, 0.2849], ["In", 0.0, 0.5, 0.2849], ["In", 0.25, 0.75, 0.2849], ["In", 0.5, 0.0, 0.2849], ["In", 0.75, 0.25, 0.2849], ["In", 0.5, 0.5, 0.2849], ["In", 0.75, 0.75, 0.2849], ["Sb", 0.125, 0.375, 0.2374], ["Sb", 0.375, 0.125, 0.2374], ["Sb", 0.125, 0.875, 0.2374], ["Sb", 0.375, 0.625, 0.2374], ["Sb", 0.625, 0.375, 0.2374], ["Sb", 0.875, 0.125, 0.2374], ["Sb", 0.625, 0.875, 0.2374], ["Sb", 0.875, 0.625, 0.2374], ["In", 0.0, 0.25, 0.1899], ["In", 0.25, 0.0, 0.1899], ["In", 0.0, 0.75, 0.1899], ["In", 0.25, 0.5, 0.1899], ["In", 0.5, 0.25, 0.1899], ["In", 0.75, 0.0, 0.1899], ["In", 0.5, 0.75, 0.1899], ["In", 0.75, 0.5, 0.1899], ["Sb", 0.125, 0.125, 0.1424], ["Sb", 0.375, 0.375, 0.1424], ["Sb", 0.125, 0.625, 0.1424], ["Sb", 0.375, 0.875, 0.1424], ["Sb", 0.625, 0.125, 0.1424], ["Sb", 0.875, 0.375, 0.1424], ["Sb", 0.625, 0.625, 0.1424], ["Sb", 0.875, 0.875, 0.1424], ["In", 0.9929, 0.0101, 0.0929], ["In", 0.265, 0.2338, 0.0951], ["In", 0.0002, 0.4972, 0.0961], ["In", 0.2481, 0.7548, 0.0936], ["In", 0.4997, 0.0019, 0.0928], ["In", 0.7498, 0.2531, 0.096], ["In", 0.5006, 0.4989, 0.1], ["In", 0.7547, 0.7457, 0.0948], ["Sb", 0.1333, 0.3655, 0.0549], ["Sb", 0.3656, 0.1047, 0.0412], ["Sb", 0.1353, 0.8745, 0.035], ["Sb", 0.3631, 0.6051, 0.0553], ["Sb", 0.6287, 0.3924, 0.0518], ["Sb", 0.8693, 0.1358, 0.044], ["Sb", 0.6208, 0.8636, 0.0461], ["Sb", 0.8638, 0.6066, 0.0488], ["In", 0.0172, 0.2572, 0.001], ["In", 0.1632, 0.0906, 0.9776], ["In", 0.0359, 0.6924, 0.0118], ["In", 0.26, 0.4747, 0.003], ["In", 0.4841, 0.2683, 0.0159], ["In", 0.7436, 0.9979, 0.0007], ["In", 0.4664, 0.7369, 0.0085], ["In", 0.6799, 0.5417, 0.994], ["O", 0.9639, 0.2181, 0.9431], ["O", 0.122, 0.9377, 0.8519], ["O", 0.6028, 0.8595, 0.9285], ["Al", 0.09, 0.224, 0.8065], ["O", 0.3847, 0.2435, 0.511], ["Al", 0.6582, 0.1922, 0.6547], ["O", 0.2157, 0.9301, 0.9864], ["O", 0.522, 0.4619, 0.8497], ["O", 0.9999, 0.4675, 0.7535], ["Al", 0.5207, 0.8388, 0.7488], ["Al", 0.4494, 0.3534, 0.529], ["Al", 0.1673, 0.9194, 0.8045], ["Al", 0.8664, 0.6895, 0.9394], ["O", 0.0273, 0.7032, 0.6483], ["Al", 0.6494, 0.7272, 0.942], ["O", 0.9557, 0.4563, 0.5395], ["O", 0.2943, 0.2796, 0.7231], ["O", 0.366, 0.3984, 0.7872], ["Al", 0.1329, 0.6232, 0.6464], ["Si", 0.2542, 0.0092, 0.5817], ["O", 0.8376, 0.8838, 0.4748], ["Si", 0.9855, 0.2237, 0.5901], ["O", 0.6135, 0.5752, 0.7109], ["Al", 0.1152, 0.8416, 0.8899], ["Al", 0.6798, 0.8602, 0.8842], ["O", 0.1338, 0.3142, 0.6775], ["O", 0.752, 0.6519, 0.9608], ["O", 0.3732, 0.3578, 0.9897], ["Al", 0.6367, 0.5039, 0.526], ["Al", 0.407, 0.3152, 0.7488], ["O", 0.2897, 0.1868, 0.6577], ["Al", 0.6198, 0.7015, 0.5417], ["Al", 0.609, 0.5383, 0.6185], ["Al", 0.3358, 0.7231, 0.7909], ["Al", 0.1145, 0.7037, 0.8173], ["O", 0.1374, 0.5762, 0.9925], ["O", 0.0055, 0.3491, 0.6048], ["Al", 0.4022, 0.4047, 0.943], ["Al", 0.8343, 0.0317, 0.8519], ["Al", 0.5207, 0.9666, 0.9382], ["O", 0.0378, 0.1552, 0.6227], ["O", 0.9641, 0.5191, 0.8399], ["Al", 0.1373, 0.9859, 0.7244], ["Al", 0.4044, 0.9499, 0.7949], ["O", 0.8865, 0.6492, 0.8906], ["Al", 0.5205, 0.0931, 0.7709], ["O", 0.5059, 0.771, 0.5586], ["Al", 0.6373, 0.5188, 0.8297], ["Al", 0.9516, 0.0404, 0.7774], ["O", 0.6431, 0.6508, 0.8309], ["O", 0.3161, 0.3898, 0.6597], ["O", 0.5619, 0.8746, 0.6426], ["Al", 0.8297, 0.4356, 0.627], ["Al", 0.7569, 0.1392, 0.7361], ["Al", 0.2295, 0.7723, 0.7069], ["Al", 0.535, 0.3068, 0.6138], ["Al", 0.0191, 0.4865, 0.5866], ["O", 0.4125, 0.0052, 0.6565], ["O", 0.31, 0.7115, 0.5567], ["O", 0.0946, 0.5235, 0.9059], ["O", 0.7167, 0.4932, 0.6448], ["O", 0.0337, 0.3965, 0.9629], ["O", 0.7486, 0.2132, 0.6903], ["Al", 0.2979, 0.5848, 0.7185], ["O", 0.1522, 0.3159, 0.9009], ["Al", 0.9726, 0.8283, 0.6443], ["Al", 0.7839, 0.8284, 0.5958], ["O", 0.8158, 0.3065, 0.5205], ["O", 0.735, 0.1671, 0.9084], ["O", 0.313, 0.1127, 0.5716], ["O", 0.2241, 0.8384, 0.9183], ["Al", 0.7772, 0.883, 0.52], ["Al", 0.6637, 0.7712, 0.81], ["O", 0.0706, 0.0275, 0.6856], ["O", 0.6245, 0.0598, 0.6554], ["Al", 0.2103, 0.1917, 0.8844], ["O", 0.6382, 0.341, 0.8969], ["Al", 0.0755, 0.0354, 0.6363], ["O", 0.9444, 0.8582, 0.6921], ["Al", 0.4465, 0.493, 0.8078], ["O", 0.2785, 0.978, 0.7911], ["O", 0.3805, 0.604, 0.8022], ["O", 0.3936, 0.9388, 0.9457], ["O", 0.1675, 0.6658, 0.502], ["O", 0.329, 0.9146, 0.5737], ["O", 0.8499, 0.0315, 0.9538], ["O", 0.5803, 0.6101, 0.5025], ["Al", 0.5152, 0.3438, 0.8736], ["O", 0.7731, 0.1394, 0.8323], ["Si", 0.8383, 0.4217, 0.5359], ["Si", 0.2555, 0.2929, 0.6774], ["Al", 0.848, 0.2442, 0.8052], ["O", 0.8618, 0.7622, 0.6273], ["Al", 0.4199, 0.8631, 0.6639], ["Al", 0.8579, 0.4173, 0.8518], ["Al", 0.6941, 0.2338, 0.8621], ["O", 0.2126, 0.0114, 0.6279], ["O", 0.2569, 0.0516, 0.7172], ["O", 0.51, 0.366, 0.7253], ["O", 0.2847, 0.4717, 0.938], ["Al", 0.0377, 0.3775, 0.655], ["Al", 0.8972, 0.8266, 0.8038], ["O", 0.078, 0.795, 0.5554], ["O", 0.5272, 0.0732, 0.9038], ["Al", 0.0928, 0.5579, 0.7492], ["O", 0.3028, 0.7053, 0.7421], ["Al", 0.4238, 0.1556, 0.5501], ["O", 0.0844, 0.4997, 0.6381], ["O", 0.5889, 0.2532, 0.961], ["O", 0.1528, 0.117, 0.4873], ["O", 0.1436, 0.0067, 0.5611], ["O", 0.6835, 0.9639, 0.5351], ["O", 0.2215, 0.7833, 0.8099], ["O", 0.5641, 0.6616, 0.9713], ["Al", 0.0856, 0.0952, 0.5289], ["O", 0.4858, 0.7807, 0.7032], ["O", 0.8622, 0.8176, 0.9502], ["Al", 0.5186, 0.6534, 0.6898], ["Al", 0.2334, 0.4549, 0.8013], ["Al", 0.8149, 0.3258, 0.7104], ["O", 0.803, 0.7534, 0.825], ["O", 0.1583, 0.0935, 0.9161], ["Al", 0.3992, 0.4841, 0.648], ["O", 0.0804, 0.7164, 0.8677], ["Al", 0.8672, 0.1419, 0.9244], ["O", 0.7156, 0.7611, 0.5141], ["O", 0.5318, 0.4458, 0.9494], ["O", 0.4839, 0.9707, 0.7516], ["Al", 0.0069, 0.7885, 0.7361], ["Al", 0.0158, 0.4399, 0.8021], ["Al", 0.4987, 0.0875, 0.6346], ["Si", 0.6673, 0.9409, 0.6543], ["O", 0.0089, 0.9291, 0.6141], ["Al", 0.1582, 0.6917, 0.5544], ["O", 0.9634, 0.1626, 0.7961], ["O", 0.9869, 0.001, 0.5234], ["O", 0.3657, 0.5707, 0.6124], ["O", 0.055, 0.6682, 0.728], ["O", 0.7661, 0.5007, 0.5141], ["O", 0.7306, 0.4276, 0.7209], ["Al", 0.2109, 0.4446, 0.8954], ["O", 0.173, 0.1728, 0.7743], ["O", 0.521, 0.2154, 0.6517], ["O", 0.5839, 0.3819, 0.5229], ["O", 0.5195, 0.4372, 0.6289], ["Al", 0.6179, 0.1419, 0.9345], ["O", 0.3881, 0.4615, 0.5142], ["Al", 0.9037, 0.6442, 0.6454], ["O", 0.6696, 0.2674, 0.612], ["Si", 0.2955, 0.8656, 0.9552], ["O", 0.8667, 0.8639, 0.558], ["Al", 0.8894, 0.9253, 0.925], ["O", 0.7919, 0.9376, 0.886], ["Al", 0.6, 0.4539, 0.7369], ["O", 0.7484, 0.9372, 0.6206], ["O", 0.6345, 0.7895, 0.7624], ["O", 0.6108, 0.0402, 0.9675], ["O", 0.7599, 0.5164, 0.8517], ["O", 0.9072, 0.5396, 0.6125], ["Al", 0.2884, 0.0561, 0.6673], ["O", 0.5532, 0.2241, 0.8514], ["O", 0.0223, 0.7814, 0.795], ["O", 0.8775, 0.83, 0.7543], ["O", 0.3318, 0.1585, 0.8694], ["O", 0.1328, 0.8487, 0.7266], ["Al", 0.5492, 0.7663, 0.6095], ["O", 0.4132, 0.5644, 0.6918], ["O", 0.4605, 0.2826, 0.5738], ["O", 0.7173, 0.9154, 0.6955], ["O", 0.3355, 0.7683, 0.9784], ["O", 0.1098, 0.1583, 0.8513], ["O", 0.8525, 0.0376, 0.7394], ["O", 0.9746, 0.6301, 0.9582], ["O", 0.8421, 0.6145, 0.6874], ["O", 0.4952, 0.07, 0.5161], ["O", 0.2017, 0.6864, 0.6098], ["O", 0.0393, 0.2081, 0.549], ["Al", 0.0671, 0.0457, 0.8809], ["O", 0.413, 0.3289, 0.9028], ["O", 0.5641, 0.6518, 0.6411], ["Al", 0.3843, 0.8217, 0.5448], ["Al", 0.608, 0.0647, 0.5449], ["O", 0.4304, 0.8179, 0.7896], ["O", 0.2969, 0.8612, 0.6815], ["O", 0.7262, 0.4134, 0.9625], ["O", 0.9298, 0.0839, 0.8832], ["O", 0.8943, 0.3738, 0.6695], ["O", 0.1285, 0.3615, 0.8056], ["O", 0.2621, 0.4691, 0.8507], ["O", 0.2208, 0.6463, 0.683], ["Al", 0.0163, 0.3283, 0.9185], ["O", 0.9308, 0.345, 0.8152], ["Si", 0.6264, 0.3674, 0.9433], ["O", 0.0184, 0.922, 0.9099], ["Al", 0.8369, 0.9104, 0.717], ["O", 0.3692, 0.8516, 0.4954], ["O", 0.8959, 0.9608, 0.8151], ["Al", 0.457, 0.1253, 0.8617], ["O", 0.6394, 0.1231, 0.7554], ["Al", 0.0075, 0.598, 0.8774], ["Al", 0.7718, 0.6533, 0.8598], ["Al", 0.281, 0.1544, 0.7497], ["O", 0.8199, 0.2514, 0.7538], ["O", 0.0728, 0.9835, 0.7711], ["Al", 0.7579, 0.255, 0.5691], ["O", 0.8643, 0.2041, 0.5911], ["O", 0.4055, 0.7652, 0.6245], ["O", 0.792, 0.3955, 0.5804], ["O", 0.4742, 0.0483, 0.819], ["O", 0.756, 0.3253, 0.8336], ["Al", 0.737, 0.5438, 0.693], ["O", 0.4162, 0.1801, 0.7618], ["O", 0.9124, 0.3679, 0.8932], ["Al", 0.0598, 0.526, 0.9562], ["O", 0.706, 0.7299, 0.8955], ["O", 0.6747, 0.1815, 0.5382], ["O", 0.5234, 0.0895, 0.5854], ["Al", 0.0053, 0.9029, 0.5602], ["O", 0.625, 0.5698, 0.5705], ["O", 0.2216, 0.5027, 0.7454], ["O", 0.6277, 0.8718, 0.8396], ["O", 0.1294, 0.5774, 0.8008], ["O", 0.1023, 0.565, 0.5599], ["Si", 0.3253, 0.6824, 0.6033], ["O", 0.6737, 0.7566, 0.5881], ["O", 0.5766, 0.4913, 0.7843]]}, "definitions": "The barrier for holes is the channel's valence edge less the insulator's, and that for electrons is the insulator's conduction edge less the channel's. By our own rule, the glass's valence edge passes over one filled level for every 20 anions, which in oxides usually puts it 0.2 to 0.7 eV under the highest, and with nitrogen can put it further. Its conduction edge passes over up to as many empty levels that are spread over fewer than ten atoms.", "notes_on_the_results": {"caveats": ["The channel has next to no gap in this calculation, and any that the real one has would lower the barrier for electrons."]}, "run_times": ["r²SCAN and HSE06 on the channel's crystal in our DFT code (8 atoms): 59 s on 16 vCPUs (AMD EPYC).", "melt, quench and vibrations of the glass with PET-MAD, 6 runs (125 atoms): 2,697 to 4,099 s each on 4 vCPUs (AMD EPYC).", "r²SCAN relaxation of the glass in our DFT code, 6 runs (125 atoms): 99 to 333 s each on 16 vCPUs (AMD EPYC, Intel Xeon).", "levels of the glass in our DFT code, once with HSE06 and twice with dielectric-dependent PBE0, 6 runs (125 atoms): 133 to 356 s each on 16 vCPUs (AMD EPYC, Intel Xeon).", "melt and quench of the insulator on the channel with PET-MAD, 10 runs (314 atoms): 1,057 to 1,584 s each on 16 vCPUs (AMD EPYC, Intel Xeon).", "r²SCAN relaxation of the stack in our DFT code, 10 runs (314 atoms): 298 to 627 s each on 16 vCPUs (AMD EPYC, Intel Xeon)."]}